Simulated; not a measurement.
{"material": "amorphous In₅₄Ga₃₇Hf₉ oxide", "nominal_atomic_percent": {"Ga": 14.54, "Hf": 3.54, "In": 21.22, "O": 60.71}, "how_its_cells_were_made": "The learned potential PET-MAD-S 1.6 cooled 6 melts of about 100 atoms (starting temperature 3100 to 4000 K) at 68 to 87 K/ps, with its pressure corrected to DFT's, to 45% of their starting temperature, and then to 300 K in a few ps. VASP, in r²SCAN+rVV10 without spin, then relaxed each glass's atoms and volume at 0 K. Springs kept the hot anions from pairing. So fast a quench leaves more disorder than a real glass has, and the composition may really crystallise or unmix.", "cell": "Number 4 of 6. One cell's values scatter about the glass's.", "atoms_in_the_cell": {"Ga": 15, "Hf": 3, "In": 21, "O": 60}, "structure": {"method": "A learned potential's quench, last relaxed in r²SCAN+rVV10 by our DFT code.", "cubic_cell_side_angstrom": 10.9, "positions_angstrom": {"Ga": [[5.93, 7.79, 9.97], [0.68, 9.02, 9.75], [3.2, 8.0, 9.78], [3.26, 8.58, 5.49], [0.61, 8.1, 3.83], [5.46, 5.93, 4.54], [5.13, 10.63, 0.07], [3.77, 5.21, 10.57], [2.59, 0.61, 4.85], [10.43, 6.16, 8.92], [0.81, 2.51, 2.52], [10.43, 0.43, 4.19], [9.11, 2.94, 7.58], [1.67, 6.78, 1.49], [2.01, 1.07, 10.85]], "Hf": [[10.25, 10.32, 1.39], [8.58, 7.66, 0.56], [6.67, 5.13, 1.8]], "In": [[3.53, 3.7, 2.29], [4.65, 2.67, 6.16], [10.56, 8.55, 6.71], [5.45, 0.25, 3.82], [4.33, 8.23, 2.2], [7.67, 1.68, 1.12], [3.63, 10.75, 8.16], [7.99, 0.15, 6.07], [8.44, 10.44, 9.26], [7.46, 2.82, 4.47], [9.86, 5.22, 2.96], [5.02, 2.59, 9.75], [4.36, 5.6, 7.37], [7.82, 8.12, 3.72], [8.73, 5.68, 5.77], [1.13, 3.64, 5.38], [0.26, 0.7, 7.51], [1.75, 3.39, 8.49], [9.77, 4.01, 10.78], [7.31, 5.31, 8.89], [6.2, 8.39, 6.62]], "O": [[6.78, 9.66, 4.76], [2.28, 2.07, 1.49], [0.31, 4.57, 9.31], [8.86, 1.14, 7.81], [1.17, 1.56, 9.27], [5.9, 7.12, 2.97], [5.1, 4.15, 0.65], [7.84, 4.64, 3.64], [5.54, 4.32, 8.68], [9.05, 0.55, 0.11], [7.69, 9.55, 7.48], [10.48, 4.94, 4.91], [1.04, 1.54, 4.37], [10.25, 10.46, 5.88], [0.1, 6.91, 2.46], [10.33, 1.24, 2.34], [1.8, 3.88, 3.46], [9.59, 6.14, 10.58], [3.17, 3.56, 9.92], [8.61, 9.16, 2.07], [0.18, 9.8, 3.25], [2.77, 3.95, 6.72], [2.65, 5.3, 1.15], [3.73, 0.75, 10.31], [0.46, 7.53, 8.31], [10.71, 3.87, 1.66], [6.56, 1.72, 2.8], [6.35, 1.06, 10.5], [2.21, 0.49, 6.65], [5.17, 4.65, 3.17], [5.14, 10.1, 1.83], [1.68, 7.74, 10.84], [6.0, 7.01, 8.24], [4.82, 9.32, 9.66], [8.1, 3.76, 6.33], [6.3, 1.42, 5.56], [3.55, 10.01, 4.25], [4.36, 9.32, 6.8], [7.92, 3.74, 1.02], [3.9, 1.83, 4.34], [7.01, 6.85, 5.36], [4.46, 7.29, 0.25], [6.93, 6.31, 10.84], [0.05, 2.82, 7.04], [8.51, 3.59, 9.2], [7.38, 8.89, 10.35], [5.41, 4.58, 5.86], [2.48, 7.76, 2.88], [1.06, 10.46, 0.33], [4.23, 6.97, 5.57], [1.45, 8.27, 5.49], [9.68, 7.68, 4.91], [10.42, 9.93, 8.53], [8.92, 6.18, 7.8], [10.07, 8.81, 10.86], [4.62, 1.63, 7.91], [3.33, 6.27, 9.04], [8.3, 6.5, 2.2], [2.3, 9.33, 8.86], [8.91, 1.35, 4.63]]}}, "density": {"method": "The volume that VASP's r²SCAN+rVV10 gave after the learned potential's quench.", "known_error": "It was 4% from the measured density (root mean square) in 45 oxide glasses and dense films.", "g_per_cm3": 6.35}, "thermal_conductivity": {"method": "Calculated by the harmonic theory of Allen and Feldman, in r²SCAN+rVV10 without spin, by our plane-wave PAW DFT code. That relaxed the cell's atoms again at its volume, to 0.003 eV/Å, and found its force constants by perturbation theory, at 500 eV and Γ. They were interpolated to 4×4×4 wavevectors, with the long-ranged forces of the Born charges. A mode's diffusivity sums its couplings to the others by the heat flux, and we gave that sum's delta function a Gaussian's standard deviation of 1 meV, which is four spacings of the lower half of the modes. The modes have Bose–Einstein statistics, and the structure is frozen at every temperature. Anharmonicity, the long free paths of sound waves, any electrons' heat and a film's interfaces are left out.", "known_error": "It usually reads low, and it failed its check on films. For about 55 bulk oxide glasses at room temperature, it gave a median 0.8 of the measured value, and 0.65 to 1.1 for eight in ten. About a quarter of those were measured as diffusivities, which we multiplied by our own heat capacities. For 19 oxide and nitride films the median was 0.8 too, but that range was 0.5 to 1.6, and it predicted the changes between one laboratory's films no better than assuming none. In–Zn and In–Ga–Zn oxides read 0.45 to 0.75, and no oxide of Hf or Zr could be checked. Other temperatures are nearly unchecked, and the cold values can be much lower still, as Si₃N₄'s was at 100 K.", "at_300_k_w_per_m_k": 0.763, "along_x_y_and_z_at_300_k_w_per_m_k": [0.737, 0.732, 0.819], "by_temperature_w_per_m_k": {"100 K": 0.442, "150 K": 0.571, "200 K": 0.659, "250 K": 0.72, "300 K": 0.763, "400 K": 0.815, "500 K": 0.844, "600 K": 0.861}}, "dielectric_response": {"method": "Perturbation theory in r²SCAN+rVV10 by our DFT code, on a shifted 2×2×2 mesh, with the ions' part from the harmonic modes at Γ. One soft mode can dominate that part in a cell.", "known_error": "These weren't themselves checked against measurements. In 356 oxide cells both constants were a median 2% above those of a method in VASP, whose static constant erred by about 25% against measured oxides. That one was 1.6 to 1.8 times too high for five of nine films with much La or Zr, and only 0.4 to 0.6 of the four highest measured constants, those of Nb₂O₅, SrTa₂O₆, LaLuO₃ and a bismuth borate.", "electronic_dielectric_constant": 4.03, "static_dielectric_constant": 13.8, "mean_born_charges_e": {"Ga": 2.95, "Hf": 4.74, "In": 3.23, "O": -2.11}}, "run_times": ["r²SCAN+rVV10 relaxation, perturbation theory with a field and Allen–Feldman sums in our DFT code (99 atoms): 617 s on 16 vCPUs (AMD EPYC)."]}